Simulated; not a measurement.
{"material": "amorphous B₆₁H₃₃C₆ at 1.911 g/cm³", "family": "covalent amorphous films", "design": {"base": "B", "second": "H", "second_percent": 33, "third": "C", "third_percent": 6, "fourth": null, "fourth_percent": 0, "packing": 92}, "nominal_atomic_percent": {"B": 61.0, "C": 6.0, "H": 33.0}, "method": "One cell of this glass, which learned potentials quenched from the melt and DFT then relaxed. One cell's values scatter about the glass's. Springs hindered gas molecules from forming while it was hot, and where there is Si they also hinder any O from bonding to C or H. The density is an input. So fast a quench leaves far more dangling bonds than a real film has, and the composition may really crystallise or unmix. VASP then calculated the cells in r²SCAN+rVV10 at one k-point, without spin. A cell counts as relaxed if no force is over 0.15 eV/Å. A learned potential proposes how the ions follow a strain or a field, and directions in which it slides are pinned. That can leave one cell's modulus a fifth too high. The moduli are Voigt's averages, an upper bound. Neighbours are counted within 0.4 Å of the sum of their covalent radii but not across four-membered rings, and their means are over the atoms other than hydrogen. The mean bond length averages each kind of bond's median, and leaves out bonds to hydrogen. The formation energy is from the elements' crystals and molecules, whose runs had their own cutoff and k-meshes, with no correction. The electrons' responses are plain r²SCAN's. The spectrum is of independent electrons on a finer mesh, with the empty bands raised by HSE06's shift. The index is at 633 nm, from ε∞ in a finite field, with that spectrum's dispersion. A defect's absorption can pull a cell's index below √ε∞.", "check_against_measurements": {"summary": "Against measurements on deposited films, at their measured densities, this method's mean error, and its root-mean-square error in a change, were: Young's modulus 15% high and 31% (9 cases, and 4 with no value); index 31% high and 76% (10 cases, and 7 with no value); dielectric constant κ 4% low and 23% (13 cases, and 1 with no value). Over amorphous materials of all sorts, they were 1% high and 2% for 50 bond lengths, and 1% high and 13% for 53 coordination numbers. The index did no better than predicting no change. No formation energy or thermal conductivity was compared.", "properties": {"Young's modulus": {"bar": "missed, with an error in a change of 31%, against a bar of 22% and 143% for predicting no change", "least_change_taken_as_resolved": "37%"}, "dielectric constant κ": {"bar": "missed, with an error in a change of 23%, against a bar of 15% and 40% for predicting no change", "least_change_taken_as_resolved": "27%"}, "mean bond length": {"bar": "missed, with an error in a change of 2.7% among films, against a bar of 2% and 22% for predicting no change", "least_change_taken_as_resolved": "4%"}, "mean coordination number": {"bar": "missed, with an error in a change of 13% (15% among films), against a bar of 10% and 69% for predicting no change", "least_change_taken_as_resolved": "17%"}}, "failed": {"refractive index": "an error in a change of 76%, against a bar of 3.5% and 18% for predicting no change"}}, "caution": "Some of these results are doubtful; see the notes after them.", "atoms_in_the_cell": {"B": 79, "C": 8, "H": 43}, "density_g_per_cm3": 1.911, "mean_coordination": 5.736, "mean_bond_length_angstrom": 1.738, "formation_energy_ev_per_atom": 0.073, "pressure_gpa": 11.416, "failures": ["It gave no elastic constants. The learned potential, which proposes the ions' moves, kept sliding into other minima."], "structure_from_the_learned_potential": {"cubic_cell_side_angstrom": 9.522, "positions_angstrom": {"B": [[1.075, 9.328, 0.892], [8.972, 5.534, 1.42], [2.147, 8.33, 1.841], [2.855, 6.355, 0.221], [4.693, 5.069, 2.175], [7.368, 0.937, 1.929], [8.661, 2.744, 4.791], [4.353, 8.649, 6.491], [2.302, 6.874, 6.025], [7.217, 6.201, 1.133], [9.414, 8.033, 3.588], [1.162, 6.852, 8.841], [6.613, 5.968, 9.123], [2.108, 5.918, 3.626], [2.173, 6.523, 1.916], [8.261, 5.728, 4.614], [7.336, 0.32, 5.501], [8.002, 8.354, 6.007], [8.773, 4.874, 2.956], [0.015, 7.997, 5.375], [0.625, 5.07, 3.992], [7.678, 7.952, 7.541], [7.182, 4.789, 3.596], [7.78, 6.208, 7.776], [6.276, 7.649, 0.405], [4.947, 7.785, 1.437], [8.179, 7.354, 4.592], [0.143, 3.488, 3.468], [6.689, 8.821, 8.697], [2.638, 8.835, 0.18], [8.724, 0.079, 3.098], [4.939, 7.102, 6.973], [0.148, 5.307, 5.65], [2.117, 1.906, 0.995], [2.721, 7.494, 4.465], [0.748, 3.716, 5.067], [6.937, 3.321, 4.527], [7.54, 3.499, 6.139], [4.028, 8.658, 4.767], [1.154, 5.114, 8.636], [3.285, 5.936, 4.873], [6.204, 7.206, 8.072], [2.744, 8.535, 5.949], [4.899, 6.12, 5.529], [6.557, 7.372, 2.174], [9.39, 6.98, 0.664], [7.956, 3.321, 3.138], [9.125, 8.553, 0.519], [3.279, 1.372, 2.175], [8.367, 9.102, 8.603], [8.565, 1.081, 4.577], [3.207, 1.362, 8.539], [8.098, 5.134, 6.397], [9.119, 0.127, 5.865], [9.492, 4.501, 0.145], [6.826, 8.344, 4.799], [7.507, 9.187, 0.662], [7.624, 8.141, 3.243], [3.587, 5.888, 6.607], [9.003, 7.392, 8.575], [9.21, 3.734, 6.384], [5.038, 6.703, 2.742], [4.415, 7.067, 4.194], [7.18, 0.206, 3.778], [4.082, 5.062, 0.503], [0.401, 0.026, 4.349], [6.311, 5.572, 2.441], [9.01, 0.445, 1.457], [5.388, 7.768, 5.387], [0.419, 6.264, 7.441], [8.305, 5.746, 9.387], [6.845, 4.837, 5.254], [3.633, 9.272, 1.579], [1.407, 7.396, 3.174], [3.265, 7.513, 7.321], [5.858, 4.925, 0.856], [1.083, 5.792, 0.748], [5.342, 4.818, 8.87], [3.844, 6.409, 1.596]], "C": [[0.769, 6.755, 6.094], [1.94, 0.795, 9.375], [2.87, 2.017, 7.175], [7.246, 2.481, 1.965], [4.607, 1.648, 9.118], [2.587, 7.569, 8.773], [6.976, 2.703, 7.338], [3.513, 2.123, 3.533]], "H": [[1.125, 0.921, 8.657], [6.037, 2.57, 4.48], [6.299, 0.705, 3.065], [4.375, 4.212, 2.902], [3.429, 4.896, 7.2], [1.466, 0.495, 4.158], [5.246, 4.273, 7.85], [8.811, 0.591, 8.217], [1.948, 1.464, 2.201], [4.94, 1.118, 0.476], [4.304, 0.063, 4.111], [1.541, 2.922, 0.94], [5.614, 5.062, 5.511], [1.798, 3.245, 5.297], [6.182, 2.712, 2.041], [5.364, 1.556, 8.367], [1.958, 9.352, 6.219], [0.803, 2.831, 2.757], [4.794, 8.963, 2.015], [7.108, 3.273, 8.253], [5.908, 0.048, 8.291], [0.08, 3.192, 7.356], [7.489, 1.765, 7.495], [2.786, 3.087, 7.399], [9.338, 3.337, 0.235], [3.024, 8.814, 2.663], [4.571, 2.709, 9.366], [1.979, 4.402, 8.215], [3.357, 2.279, 1.262], [9.121, 1.493, 0.905], [1.937, 1.727, 6.712], [7.592, 2.85, 1.004], [1.3, 9.255, 2.188], [4.559, 2.246, 3.787], [4.749, 0.114, 6.985], [3.053, 3.108, 3.509], [6.497, 0.843, 6.115], [5.928, 2.497, 7.177], [0.152, 0.722, 6.708], [3.678, 1.924, 6.452], [6.061, 3.833, 0.274], [3.054, 1.586, 4.358], [3.376, 4.11, 0.567]]}}, "structure_relaxed_by_dft": {"cubic_cell_side_angstrom": 9.522, "positions_angstrom": {"B": [[1.079, 9.4, 0.88], [8.963, 5.481, 1.434], [2.128, 8.431, 1.851], [3.932, 6.875, 0.004], [4.716, 4.995, 1.956], [7.369, 0.844, 2.084], [8.611, 2.703, 4.815], [4.395, 8.607, 6.417], [2.256, 6.897, 6.028], [7.27, 6.073, 1.152], [9.386, 8.018, 3.597], [1.404, 6.807, 9.033], [6.799, 5.875, 9.137], [1.975, 6.045, 3.726], [2.144, 6.424, 1.934], [8.217, 5.677, 4.632], [7.33, 0.284, 5.537], [7.989, 8.312, 6.04], [8.768, 4.827, 2.981], [0.007, 7.978, 5.383], [0.604, 4.96, 4.049], [7.674, 7.848, 7.547], [7.134, 4.759, 3.606], [7.803, 6.125, 7.744], [6.343, 7.565, 0.429], [4.884, 7.661, 1.373], [8.193, 7.285, 4.594], [0.125, 3.415, 3.484], [6.674, 8.753, 8.739], [2.605, 8.949, 0.19], [8.68, 0.049, 3.106], [4.91, 7.013, 6.946], [0.133, 5.275, 5.664], [2.262, 2.077, 1.052], [2.699, 7.487, 4.434], [0.701, 3.642, 5.127], [6.897, 3.287, 4.514], [7.46, 3.461, 6.159], [4.058, 8.55, 4.695], [1.076, 5.112, 8.667], [3.209, 5.922, 4.944], [6.213, 7.104, 8.163], [2.761, 8.546, 5.884], [4.892, 5.993, 5.527], [6.53, 7.299, 2.154], [9.36, 6.949, 0.733], [7.943, 3.265, 3.145], [9.144, 8.525, 0.504], [3.342, 1.443, 2.222], [8.342, 9.086, 8.602], [8.537, 1.055, 4.595], [3.204, 1.427, 8.597], [8.049, 5.094, 6.382], [9.104, 0.104, 5.9], [0.051, 4.407, 0.263], [6.816, 8.276, 4.8], [7.479, 9.096, 0.719], [7.578, 8.096, 3.254], [3.525, 5.9, 6.632], [9.121, 7.459, 8.634], [9.137, 3.656, 6.421], [4.99, 6.576, 2.705], [4.408, 6.914, 4.165], [7.13, 0.168, 3.817], [4.161, 5.204, 0.322], [0.368, 0.017, 4.362], [6.287, 5.507, 2.414], [8.948, 0.411, 1.412], [5.408, 7.649, 5.364], [0.648, 6.593, 7.594], [8.503, 5.66, 9.305], [6.791, 4.801, 5.264], [3.601, 9.342, 1.607], [1.427, 7.459, 3.119], [3.264, 7.588, 7.273], [5.927, 4.811, 0.68], [1.075, 5.759, 0.875], [5.253, 5.579, 8.557], [3.745, 6.346, 1.583]], "C": [[0.727, 6.715, 6.15], [1.902, 0.953, 9.454], [2.865, 2.027, 7.211], [7.239, 2.388, 2.004], [4.628, 1.719, 9.11], [2.782, 7.65, 8.787], [6.712, 2.778, 7.327], [3.586, 2.088, 3.629]], "H": [[1.105, 1.15, 8.733], [5.996, 2.537, 4.473], [6.227, 0.684, 3.149], [4.319, 4.057, 2.547], [3.28, 4.948, 7.266], [1.422, 0.498, 4.12], [5.205, 4.714, 7.769], [8.695, 0.631, 8.26], [2.024, 1.627, 2.234], [5.013, 1.284, 0.506], [4.336, 9.453, 3.999], [1.812, 3.157, 0.991], [5.491, 4.867, 5.561], [1.759, 3.167, 5.344], [6.171, 2.624, 2.068], [5.321, 1.49, 8.324], [2.041, 9.442, 6.075], [0.825, 2.783, 2.785], [4.798, 8.924, 1.802], [6.717, 3.424, 8.203], [5.817, 9.463, 8.409], [9.497, 3.128, 7.422], [7.174, 1.845, 7.64], [2.849, 3.112, 7.387], [9.439, 3.237, 0.314], [3.042, 8.873, 2.68], [4.689, 2.806, 9.201], [1.697, 4.332, 8.049], [3.513, 2.368, 1.315], [9.059, 1.459, 0.868], [1.899, 1.768, 6.79], [7.574, 2.701, 1.017], [1.289, 9.48, 2.143], [4.63, 2.144, 3.919], [4.791, 0.101, 6.859], [3.159, 3.091, 3.681], [6.518, 0.84, 6.164], [5.678, 2.587, 7.044], [0.158, 0.667, 6.76], [3.648, 1.87, 6.467], [6.269, 3.724, 0.447], [3.083, 1.488, 4.389], [3.376, 4.392, 9.477]]}}, "notes_on_the_results": {"known_limit": "A later test found that the cells of amorphous B₆₁H₃₃C₆ at 1.911 g/cm³ (a packing of 92) have partly unmixed. On average, B is 83% of the atoms in a cell's richer half and 39% in the other, where a random mix would give about 68% and 54%. The means over the cells may therefore depend on their size, and needn't be a uniform film's. "}, "run_times": ["melt and quenches on learned NEPs in LAMMPS, and an anneal on PET-MAD-S 1.6, 6 runs (129 to 132 atoms): 10,218 to 10,458 s each on 4 vCPUs (AMD EPYC).", "r²SCAN+rVV10 relaxation in VASP, 6 runs (129 to 132 atoms): 537 to 999 s each on 16 vCPUs (AMD EPYC, Intel Xeon).", "r²SCAN response to a field in VASP, with no result, 2 runs: 2,227 to 2,982 s each on 16 vCPUs (AMD EPYC).", "r²SCAN+rVV10 elastic constants in VASP, with no result, 2 runs: 441 to 586 s each on 16 vCPUs (AMD EPYC, Intel Xeon).", "HSE06 levels in VASP, 4 runs (129 to 132 atoms): 34 to 126 s each on 16 vCPUs (AMD EPYC, Intel Xeon).", "r²SCAN optical spectrum in VASP, 4 runs (129 to 132 atoms): 146 to 281 s each on 16 vCPUs (AMD EPYC, Intel Xeon).", "r²SCAN+rVV10 elastic constants in VASP, 4 runs (129 to 132 atoms): 1,118 to 3,792 s each on 16 vCPUs (AMD EPYC).", "r²SCAN response to a field in VASP, 2 runs (129 to 132 atoms): 360 to 1,149 s each on 16 vCPUs (AMD EPYC, Intel Xeon).", "r²SCAN+rVV10 force constants in VASP, 2 runs (129 to 132 atoms): 632 to 667 s each on 16 vCPUs (AMD EPYC)."]}